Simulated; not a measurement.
{"formula": "C16H18O2", "space_group": "Fdd2", "property": "effective masses", "method": {"name": "r²SCAN+rVV10 without spin–orbit coupling or phonons, as the bare bands' conductivity masses, averaged over each edge's carriers at 300 K", "program": "The DFT code and BoltzTraP2 26.3.1"}, "notes": ["A carrier's mass is the harmonic mean over directions.", "The distance to the next band is the least at one k-point, among the states within 0.1 eV of the edge.", "A density-of-states mass gives the effective density of states at 300 K, and can lie under the conductivity mass where a band isn't parabolic.", "Coordinates of k are in the reciprocal axes of the conventional cell.", "The remaining notes are on the crystal's structure and ground state.", "In a crystal of molecules, the gap in r²SCAN+rVV10 was typically 35 to 45% narrower than by G₀W₀ in our tests."], "values": {"electron_mass_mₑ": 5.5, "electron_masses_by_direction_mₑ": {"along b": 3.6, "along a": 5.4, "along c": 12}, "electron_density_of_states_mass_mₑ": 9.0, "effective_density_of_conduction_states_at_300_K_per_cm3": 6.8e+20, "conduction_bottom_at": "near k = (0.53, 0, 0)", "distance_to_the_next_conduction_band_eV": 0.0, "hole_mass_mₑ": 8.2, "hole_masses_by_direction_mₑ": {"along a": 5.0, "along b": 12, "along c": 12}, "hole_density_of_states_mass_mₑ": 6.2, "effective_density_of_valence_states_at_300_K_per_cm3": 3.9e+20, "valence_top_at": "Γ", "distance_to_the_next_valence_band_eV": 0.0}, "structure": {"cell": {"a": 15.108, "b": 19.649, "c": 8.575}, "sites": [["C", "16b", 0.0268, 0.1921, 0], ["C", "16b", 0.046, 0.4875, 0.2421], ["C", "16b", 0.0569, 0.3944, 0.8743], ["C", "16b", 0.0614, 0.2301, 0.1227], ["C", "16b", 0.0672, 0.3325, 0.5034], ["C", "16b", 0.0803, 0.447, 0.1206], ["C", "16b", 0.0818, 0.1755, 0.8744], ["C", "16b", 0.1012, 0.002, 0.8676], ["H", "16b", 0.0012, 0.3883, 0.7951], ["H", "16b", 0.0198, 0.243, 0.2212], ["H", "16b", 0.0553, 0.1448, 0.7803], ["H", "16b", 0.0709, 0.3855, 0.5417], ["H", "16b", 0.0746, 0.0328, 0.9616], ["H", "16b", 0.0828, 0.3443, 0.9062], ["H", "16b", 0.097, 0.3315, 0.3874], ["H", "16b", 0.1093, 0.4239, 0.8178], ["H", "16b", 0.1075, 0.3023, 0.5833], ["O", "16b", 0.0227, 0.4295, 0.0063]], "relaxed_in": "r²SCAN+rVV10", "starting_structure": "a measured one from the Crystallography Open Database"}, "ground_state": {"method": "r²SCAN+rVV10", "program": "dft", "energy_above_hull_meV_per_atom": 162, "magnetic_order": "none"}, "notes_on_the_results": {"on_the_method": {"known_error": "We have no test on crystals of molecules or on bands as narrow as its electrons' and holes', whose masses depend strongly on the functional, and whose real carriers often hop as small polarons."}}, "run_times": {"this_property": ["r²SCAN+rVV10 single point with band energies, 6 runs (72 atoms, 3×3×3 k-mesh): from 9 s (bands at 1 k-point) to 2.4 min (bands at 320 k-points) on 16 vCPUs, summing to 7.3 min.", "BoltzTraP2, band interpolation and Boltzmann transport (72 atoms, 6 bands, 242 irreducible k-points): 3 s on 4 vCPUs (AMD EPYC).", "Together these used 1.9 vCPU-hours."]}}